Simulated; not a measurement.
{"property": "formation energy and charge levels of a defect in a 2D semiconductor or insulator", "host": "monolayer MoSSe (Janus 2H)", "formula": "MoSSe", "defect": "an adatom of Ti on the S face", "symbol": "Ti_ad", "series": ["Adatoms on the S face, in monolayer MoSSe, with what is put in changing", "Monolayers with Ti as an adatom, with the host changing"], "method": "Plane-wave PAW DFT in our DFT code, on a free-standing monolayer that repeats only in its plane, with no symmetry and no vibrations. r²SCAN+rVV10 made 121 rough relaxations in a cell of 48 sites at one k-point, from different sites, remade bonds, random moves and net spins, and from the lowest neutral shapes among 120 relaxations in the learned potential PET-MAD and in another. r²SCAN+rVV10 relaxed the lowest few at each charge in the main cell of 108 sites at Γ, and HSE06, which has no dispersion here, relaxed the lowest few of those, and each charge's shape at the next. r²SCAN+rVV10 also tried HSE06's lowest. rev-vdW-DF2 relaxed only r²SCAN+rVV10's lowest, or failing that HSE06's. Each of these three functionals has its own lattice, which is held. Forces were brought under 0.025 eV/Å. The charges from −2 to +2 were tried. The screened hybrid is a single point on HSE06's structure. It is r²SCAN with a share of exact exchange that follows the sheet's calculated screening, from 6% at short range to 100% at long range. Spin–orbit coupling is only in the values that name it, which are single points with any moment along the normal. Each listed charge's lowest state in the main cell was tested by our DFT code's search for lower electronic states. A charged cell is corrected to a lone defect by our own form of the dielectric-slab correction (after Komsa and others, Phys. Rev. X 4, 031044), with r²SCAN+rVV10's static polarisabilities and the far atoms' potentials.", "lab_check_and_known_error": "This kind missed its lab check for levels, sites and ionisation energies, and passed it for the type of doping. The levels were measured by tunnelling in Mo and W dichalcogenides on substrates, while these sheets are free, and are themselves uncertain by 0.1 to 0.35 eV. With spin–orbit shifts added, HSE06's one-electron levels missed 21 measured depths by 0.30 eV on average (14% of the gap, against a mark of 10%), mostly by being shallower, and ordered 87% of clearly different pairs rightly. Its charge transition levels missed 12 by 0.29 eV (15%), the screened hybrid's by 0.27 (14%), and both ordered only 55% rightly. HSE06 had the measured type of doping in 24 of 26 cases, and the site, shape or spin in 10 of 14, some of them measured on thicker crystals, and two hosts' ionisation energies missed by 3% on average. Before doubtful measurements were set aside those were 25 of 29, 10 of 15 and, for three hosts, 6%. No formation energy was checked against a measurement. In r²SCAN+rVV10, and mostly in Mo and W dichalcogenides, a cell about twice as large moved formation energies and levels by 0.02 eV on average (under 1% of the mean energy or gap), though a shallow carrier's can move by 0.2. In that functional VASP repeated 49 formation energies to 0.02 eV on average (0.7% of their mean size), and 99 levels to under 0.01 eV (0.3% of the gap). In 59 cases from across this kind, a search with three times the starts found an HSE06 state that was over 0.1 eV lower (4% of a typical gap) at 10 of 195 charges, by up to 0.85 eV, though at none in a Mo or W dichalcogenide.", "definitions": "A defect counts as named while its guests stay near their sites and no other atom leaves its own by most of a bond. Other defects of the same atoms, such as swaps, weren't searched in full. Charge transition levels are thermodynamic, between the lowest shapes and spins found at each charge, and include the weakly screened energy of charging a sheet in vacuum. Of the band gaps, only the screened hybrid's and G₀W₀'s have that energy too, so a level just beyond another method's edge (a negative depth) can be inside a free sheet's gap. The screened hybrid's depths can be a few tenths of an eV too large, as its gap is mostly wider than G₀W₀'s and lacks spin–orbit coupling. A substrate or a dielectric would narrow the gap, and make donors and acceptors shallower. A carrier spreads over the cell if its mean weight on the outer half of the atoms is over 60% of that on all. A charge that is only such a carrier isn't counted, and a method that doesn't hold a charge has no value for its levels. A defect that is positive at mid-gap acts as a donor, and one that is negative as an acceptor, while a neutral one may still be a deep trap. There two charges are given where a level lies within 0.1 eV, and a neutral defect's spread carrier counts as given up. The screening length is 2π times the in-plane polarisability. One-electron levels are Kohn–Sham eigenvalues above that method's valence band, aligned by the far atoms with no charge correction. They're among the ten bands on either side of the last filled one, less those that spread over the cell. Without spin or spin–orbit coupling each holds two electrons. HSE06's solid reservoirs have r²SCAN+rVV10's cells, which are scaled to its own minimum unless they hold layers, chains or molecules. In a limit that is rich in one of the host's elements, the monolayer sets the other's, and no further compound is considered. A method in which the monolayer is unstable against its elements has no such limits. Heights count from the bent sheet, and nearest atoms are in Å from the defect's middle, with z along the normal. Moments are Hirshfeld's. A small v is a vacancy.", "notes": ["In HSE06 and r²SCAN+rVV10 neutral Ti_ad is metastable, since the same atoms are lower as another defect, which is described at the end. No barrier between them was calculated, and no other neutral value is of that form.", "Ti_ad(0) has another spin within 0.05 eV in HSE06, so its spin is undecided.", "Ti_ad(-1) is counted, in r²SCAN+rVV10 and the runs that start from it, with a net spin of 1 μB and another shape. There: One Ti lies 0.80 Å beyond the sheet's outer plane of atoms, in line with a site of Mo along the normal, with 3 S at 2.23 and 2.32 (×2) Å and 1 Mo at 2.52 Å. Of the host's atoms, these have drawn apart: Mo–S from 2.41 to 3.55 Å. The sheet bends by 0.2 Å across the cell.", "At the charge -2, HSE06 didn't hold a further electron at the defect."], "host_values": {"vacuum": "Energies count from the mean of the two faces' vacuum levels. In HSE06 that of the S face, at positive z, lies 0.78 eV above the Se face's.", "lattice_constants_Å": {"HSE06": [3.215], "r²SCAN+rVV10": [3.237], "rev-vdW-DF2": [3.236]}, "bonds_in_HSE06_Å": {"Mo–S": [2.4], "Mo–Se": [2.5]}, "band_gap_eV": {"HSE06": 2.1, "screened hybrid": 2.59, "r²SCAN+rVV10": 1.67, "rev-vdW-DF2": 1.61, "r²SCAN+rVV10 with spin–orbit coupling": 1.6, "G₀W₀ from r²SCAN, on HSE06's structure": 2.33}, "valence_band_from_the_vacuum_eV": {"HSE06": -6.07, "screened hybrid": -6.33, "r²SCAN+rVV10": -5.88, "rev-vdW-DF2": -5.86, "r²SCAN+rVV10 with spin–orbit coupling": -5.82}, "static_screening_length_in_r²SCAN+rVV10_Å": 46.3, "formation_energy_eV_per_formula_unit": {"HSE06": -2.58, "r²SCAN+rVV10": -2.38, "rev-vdW-DF2": -2.23}}, "formation_energy_when_neutral_eV": {"caution": "Some of these results are doubtful; see the notes after them.", "from hcp Ti": {"HSE06": 2.0, "r²SCAN+rVV10": 2.2, "rev-vdW-DF2": 2.48}, "notes_on_the_results": {"caution": ["At the charge 0 the same atoms were 0.4 eV lower as another defect, in HSE06, which isn't counted."]}}, "energy_released_as_the_free_neutral_atom_joins_the_sheet_eV": {"HSE06": 2.09, "r²SCAN+rVV10": 2.68, "rev-vdW-DF2": 2.93}, "charge_with_the_Fermi_level_at_mid_gap": {"HSE06": "+1", "screened hybrid": "+1", "r²SCAN+rVV10": "+1", "rev-vdW-DF2": "+1"}, "charges_stable_within_the_gap": {"HSE06": [2, 1, 0], "screened hybrid": [2, 1, 0]}, "charge_transition_levels": [{"transition": "(+2/+1)", "from_the_vacuum_eV": {"HSE06": -5.47, "screened hybrid": -5.59, "r²SCAN+rVV10": -5.67, "rev-vdW-DF2": -5.79, "r²SCAN+rVV10 with spin–orbit coupling": -5.67}, "above_the_valence_band_eV": {"HSE06": 0.59, "screened hybrid": 0.74, "r²SCAN+rVV10": 0.21, "rev-vdW-DF2": 0.07, "r²SCAN+rVV10 with spin–orbit coupling": 0.15}, "below_the_conduction_band_eV": {"HSE06": 1.51, "screened hybrid": 1.85, "r²SCAN+rVV10": 1.46, "rev-vdW-DF2": 1.54, "r²SCAN+rVV10 with spin–orbit coupling": 1.45}}, {"transition": "(+1/0)", "caution": "Some of these results are doubtful; see the notes after them.", "from_the_vacuum_eV": {"HSE06": -4.55, "screened hybrid": -4.6, "r²SCAN+rVV10": -4.69, "rev-vdW-DF2": -4.87, "r²SCAN+rVV10 with spin–orbit coupling": -4.69}, "above_the_valence_band_eV": {"HSE06": 1.52, "screened hybrid": 1.74, "r²SCAN+rVV10": 1.19, "rev-vdW-DF2": 0.99, "r²SCAN+rVV10 with spin–orbit coupling": 1.12}, "below_the_conduction_band_eV": {"HSE06": 0.59, "screened hybrid": 0.86, "r²SCAN+rVV10": 0.48, "rev-vdW-DF2": 0.62, "r²SCAN+rVV10 with spin–orbit coupling": 0.47}, "notes_on_the_results": {"caution": ["At the charge 0 the same atoms were 0.4 eV lower as another defect, in HSE06, which isn't counted."]}}, {"transition": "(0/-1)", "caution": "Some of these results are doubtful; see the notes after them.", "from_the_vacuum_eV": {"HSE06": -3.68, "screened hybrid": -3.68, "r²SCAN+rVV10": -3.85, "rev-vdW-DF2": -4.12, "r²SCAN+rVV10 with spin–orbit coupling": -3.85}, "above_the_valence_band_eV": {"HSE06": 2.39, "screened hybrid": 2.65, "r²SCAN+rVV10": 2.03, "rev-vdW-DF2": 1.74, "r²SCAN+rVV10 with spin–orbit coupling": 1.97}, "below_the_conduction_band_eV": {"HSE06": -0.28, "screened hybrid": -0.06, "r²SCAN+rVV10": -0.37, "rev-vdW-DF2": -0.13, "r²SCAN+rVV10 with spin–orbit coupling": -0.37}, "notes_on_the_results": {"caution": ["At the charge -1, r²SCAN+rVV10 has another shape or spin than HSE06, and rev-vdW-DF2 starts from that. At the charge -1 the carrier is lower when spread over the cell in HSE06, where a higher state that holds it is counted. At the charge 0 the same atoms were 0.4 eV lower as another defect, in HSE06, which isn't counted."]}}], "agreement_of_the_methods": "HSE06, r²SCAN+rVV10 and rev-vdW-DF2 agree on the sign of the formation energy from the elements, and span 0.48 eV, or 19% of the largest. HSE06, screened hybrid, r²SCAN+rVV10 and rev-vdW-DF2 agree on its charge at mid-gap. From the vacuum, the 4 functionals' (+2/+1) levels span 0.32 eV, or 15% of HSE06's gap. From the vacuum, the 4 functionals' (+1/0) levels span 0.32 eV, or 15% of HSE06's gap. From the vacuum, the 4 functionals' (0/-1) levels span 0.44 eV, or 21% of HSE06's gap.", "states": [{"charge": 2, "method": "HSE06", "net_spin_μB": 2, "structure": "One Ti lies 1.54 Å beyond the sheet's outer plane of atoms, in line with a site of Mo along the normal, with 3 S at 2.44 Å and 1 Mo at 3.06 Å.", "largest_moments_μB": ["Ti 1.82"], "Bader_charges_e": ["Ti +1.43"], "one_electron_levels_in_the_gap_eV": {"HSE06": ["1.76: up, empty, 47% on Mo, 21% on Ti, 20% on S, 12% on Se", "1.98 (×2): up, empty, 39% on Mo, 30% on Ti, 22% on S, 9% on Se", "1.89: down, empty, 69% on Mo, 14% on S, 12% on Se, 5% on Ti"], "r²SCAN+rVV10 with spin–orbit coupling": ["1.13: empty", "1.28 (×2): empty", "1.37: empty", "1.51 (×2): empty"]}, "charge_correction_eV": 3.49, "nearest_atoms": ["Ti 0.00 0.00 3.18", "S 1.63 -0.94 1.64", "S -1.64 -0.94 1.64", "S 0.00 1.89 1.64", "Mo 0.00 0.00 0.13"]}, {"charge": 1, "method": "HSE06", "net_spin_μB": 3, "structure": "One Ti lies 1.50 Å beyond the sheet's outer plane of atoms, in line with a site of Mo along the normal, with 3 S at 2.44 Å and 1 Mo at 2.96 Å.", "largest_moments_μB": ["Ti 2.00", "Mo 0.17", "Mo 0.08", "Mo 0.08", "S 0.07", "S 0.07", "Mo 0.07"], "Bader_charges_e": ["Ti +1.30"], "one_electron_levels_in_the_gap_eV": {"HSE06": ["1.41: up, filled, 48% on Mo, 20% on Ti, 19% on S, 12% on Se"], "r²SCAN+rVV10 with spin–orbit coupling": ["0.48 (×2): filled", "1.14: filled", "1.52: empty", "1.57: empty"]}, "charge_correction_eV": 0.98, "nearest_atoms": ["Ti 0.00 0.00 3.16", "S -1.67 -0.96 1.67", "S 0.00 1.93 1.67", "S 1.67 -0.96 1.67", "Mo 0.00 0.00 0.20"], "next_states_found": [{"higher_by_eV": {"HSE06": 0.08}, "net_spin_μB": 1, "structure": "One Ti lies 1.49 Å beyond the sheet's outer plane of atoms, in line with a site of Mo along the normal, with 3 S at 2.42 Å and 1 Mo at 3.00 Å. Its moments are opposed (a broken-symmetry state), so this isn't a true gap between multiplets."}, {"higher_by_eV": {"HSE06": 0.13}, "net_spin_μB": 1, "structure": "One Ti lies 1.49 Å beyond the sheet's outer plane of atoms, in line with a site of Mo along the normal, with 3 S at 2.43 Å and 1 Mo at 2.97 Å. Its moments are opposed (a broken-symmetry state), so this isn't a true gap between multiplets."}]}, {"charge": 0, "method": "HSE06", "net_spin_μB": 4, "structure": "One Ti lies 1.44 Å beyond the sheet's outer plane of atoms, in line with a site of Mo along the normal, with 3 S at 2.38 (×2) and 2.41 Å and 1 Mo at 2.93 Å.", "largest_moments_μB": ["Ti 2.03", "Mo 0.77", "Mo 0.18", "Mo 0.16", "Mo 0.15", "S 0.13", "S 0.10"], "Bader_charges_e": ["Ti +1.25"], "one_electron_levels_in_the_gap_eV": {"HSE06": ["0.30: up, filled, 69% on Ti, 15% on Mo, 12% on S, 5% on Se", "0.34: up, filled, 72% on Ti, 13% on Mo, 11% on S, 5% on Se", "1.43: up, filled, 57% on Mo, 20% on S, 12% on Se, 11% on Ti", "1.55: up, filled, 49% on Mo, 20% on S, 20% on Ti, 11% on Se"], "r²SCAN+rVV10 with spin–orbit coupling": ["0.74: filled", "0.88: filled", "1.30: filled", "1.35: filled"]}, "nearest_atoms": ["Ti 0.00 0.00 3.08", "S -1.72 -0.95 1.75", "S 1.70 -0.88 1.65", "S 0.06 1.93 1.64", "Mo -0.04 -0.01 0.15"], "next_states_found": [{"higher_by_eV": {"HSE06": 0.04}, "net_spin_μB": 2, "structure": "One Ti lies 1.45 Å beyond the sheet's outer plane of atoms, in line with a site of Mo along the normal, with 3 S at 2.40 and 2.42 (×2) Å and 1 Mo at 2.89 Å. Its moments are opposed (a broken-symmetry state), so this isn't a true gap between multiplets."}, {"higher_by_eV": {"HSE06": 0.21}, "net_spin_μB": 4, "structure": "One Ti lies 1.06 Å beyond the sheet's outer plane of atoms, in a hollow, with 3 S at 2.25 (×2) and 2.27 Å and 3 Mo at 3.14 and 3.22 (×2) Å."}]}, {"charge": -1, "method": "HSE06", "net_spin_μB": 5, "structure": "One Ti lies 1.01 Å beyond the sheet's outer plane of atoms, in a hollow, with 3 S at 2.24 Å and 3 Mo at 3.20 Å.", "largest_moments_μB": ["Ti 1.74", "Mo 0.72", "Mo 0.72", "Mo 0.72", "Mo 0.28", "Mo 0.28", "Mo 0.28"], "Bader_charges_e": ["Ti +1.28"], "one_electron_levels_in_the_gap_eV": {"HSE06": ["0.82: up, filled, 72% on Ti, 13% on Mo, 13% on S", "1.15 (×2): up, filled, 39% on Mo, 32% on Ti, 20% on S, 8% on Se", "1.26 (×2): up, filled, 68% on Mo, 14% on Se, 12% on S, 6% on Ti", "0.74: down, filled, 67% on Mo, 18% on S, 14% on Se"], "r²SCAN+rVV10 with spin–orbit coupling": ["0.03 (×2): filled", "0.14 (×2): filled", "0.21: filled", "0.33: filled", "1.15: filled", "1.19 (×2): filled"]}, "charge_correction_eV": 0.65, "nearest_atoms": ["Ti 0.00 0.00 2.73", "S 0.00 -2.02 1.78", "S 1.75 1.01 1.78", "S -1.75 1.01 1.78", "Mo 1.76 -1.02 0.26", "Mo 0.00 2.03 0.26", "Mo -1.76 -1.02 0.26"], "next_states_found": [{"higher_by_eV": {"HSE06": 0.08}, "net_spin_μB": 1, "structure": "One Ti lies 0.83 Å beyond the sheet's outer plane of atoms, in line with a site of Mo along the normal, with 3 S at 2.23 and 2.33 (×2) Å and 1 Mo at 2.55 Å. Of the host's atoms, these have drawn apart: Mo–S from 2.40 to 3.54 Å. The sheet bends by 0.2 Å across the cell. Its moments are opposed (a broken-symmetry state), so this isn't a true gap between multiplets."}, {"higher_by_eV": {"HSE06": 0.11}, "net_spin_μB": 3, "structure": "One Ti lies 1.03 Å beyond the sheet's outer plane of atoms, in a hollow, with 3 S at 2.25 (×2) and 2.27 Å and 3 Mo at 3.07 and 3.20 (×2) Å. Its moments are opposed (a broken-symmetry state), so this isn't a true gap between multiplets."}]}], "lowest_neutral_shapes_of_the_search": [{"method": "r²SCAN+rVV10, roughly, in the small cell", "above_the_lowest_eV": 0.0, "net_spin_μB": 4, "structure": "One Ti lies 1.41 Å beyond the sheet's outer plane of atoms, in line with a site of Mo along the normal, with 3 S at 2.35, 2.37 and 2.39 Å and 1 Mo at 2.92 Å."}, {"method": "r²SCAN+rVV10, roughly, in the small cell", "above_the_lowest_eV": 0.08, "net_spin_μB": 2, "structure": "One Ti lies 1.03 Å beyond the sheet's outer plane of atoms, in a hollow, with 3 S at 2.24 (×2) and 2.25 Å and 3 Mo at 3.11 and 3.13 (×2) Å."}, {"method": "r²SCAN+rVV10, roughly, in the small cell", "above_the_lowest_eV": 0.22, "net_spin_μB": 2, "structure": "One Ti lies 0.96 Å beyond the sheet's outer plane of atoms, in a hollow, with 3 S at 2.22 and 2.34 (×2) Å and 1 Mo at 2.60 Å. Of the host's atoms, these have drawn apart: Mo–S from 2.41 to 3.40 Å."}, {"method": "r²SCAN+rVV10, roughly, in the small cell", "above_the_lowest_eV": 0.38, "net_spin_μB": 0, "structure": "One Ti lies 0.72 Å beyond the sheet's outer plane of atoms, in line with a site of Mo along the normal, with 3 S at 2.19 and 2.30 (×2) Å and 3 Mo at 2.50 and 3.74 (×2) Å. Of the host's atoms, these have drawn apart: Mo–S from 2.41 to 3.58 Å."}], "the_same_neutral_atoms_as_another_defect": {"lower_by_eV": {"HSE06": 0.39, "r²SCAN+rVV10": 0.51}, "method": "HSE06", "net_spin_μB": 0, "structure": "One S lies 1.33 Å outwards and 0.95 Å sideways from a site of S, with 1 Ti at 2.12 Å and 1 Mo at 2.76 Å. From it, that site's other neighbours are 2 Mo at 3.91 Å. One Ti lies 0.44 Å outwards and 0.96 Å sideways from a site of S, with 3 S at 2.12 and 2.48 (×2) Å and 4 Mo at 2.63 (×2), 3.26 and 3.41 Å."}, "run_times": ["r²SCAN+rVV10 single point in our DFT code (48 atoms): 18 s on 4 vCPUs (AMD EPYC).", "r²SCAN+rVV10 rough relaxations of the search, up to eight in turn, in our DFT code, 20 runs (49 atoms): 220 to 7,476 s each on 4 vCPUs (AMD EPYC, AMD EPYC 9755, Intel Xeon).", "relaxations with a learned potential, and not DFT (49 atoms): 10 s on one shared H100.", "relaxations with the learned potential PET-MAD, and not DFT (49 atoms): 62 s on 16 vCPUs (Intel Xeon).", "r²SCAN+rVV10 single point in our DFT code, 6 runs (108 to 109 atoms): 32 to 203 s each on 16 vCPUs (AMD EPYC, AMD EPYC 9755, Intel Xeon, Intel Xeon 6975P-C, Intel Xeon Platinum 8488C).", "r²SCAN+rVV10 relaxation in our DFT code, 21 runs (109 atoms): 46 to 436 s each on 16 vCPUs (AMD EPYC, Intel Xeon, Intel Xeon 6975P-C, Intel Xeon Platinum 8375C, Intel Xeon Platinum 8488C).", "HSE06 single point in our DFT code (108 atoms): 18 s on one H200.", "HSE06 relaxation in our DFT code, 15 runs (109 atoms): 14 to 69 s each on one H100.", "HSE06 relaxation in our DFT code, 4 runs (109 atoms): 490 to 694 s each on 16 vCPUs (AMD EPYC, AMD EPYC 9755, Intel Xeon).", "r²SCAN+rVV10 search for a lower electronic state in our DFT code, 7 runs (109 atoms): 307 to 5,508 s each on 16 vCPUs (AMD EPYC, Intel Xeon, Intel Xeon 6975P-C, Intel Xeon Platinum 8488C).", "HSE06 search for a lower electronic state in our DFT code, 5 runs (109 atoms): 43 to 76 s each on one H100.", "screened hybrid single point in our DFT code (108 atoms): 24 s on one H200.", "screened hybrid single point with a search for a lower electronic state in our DFT code, 4 runs (109 atoms): 85 to 119 s each on one H100.", "rev-vdW-DF2 single point in our DFT code (108 atoms): 30 s on 16 vCPUs (AMD EPYC).", "rev-vdW-DF2 relaxation with a search for a lower electronic state in our DFT code, 4 runs (109 atoms): 206 to 371 s each on 16 vCPUs (Intel Xeon, Intel Xeon 6975P-C, Intel Xeon Platinum 8488C).", "r²SCAN+rVV10 spin–orbit single point in our DFT code (108 atoms): 14 s on one H200.", "r²SCAN+rVV10 spin–orbit single point with a search for a lower electronic state in our DFT code, 4 runs (109 atoms): 34 to 54 s each on one H100.", "HSE06 search for a lower electronic state in our DFT code (109 atoms): 1,453 s on 32 vCPUs (AMD EPYC 9755)."]}